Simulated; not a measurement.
{"formula": "HfCo4P2", "space_group": "P4_2/mnm", "property": "magnetic ground state among collinear orders", "method": {"name": "r²SCAN", "program": "dft", "known_error": "On metals of V to Ni other than oxides and halides in our tests, it told rightly whether a magnet has a net moment or is an antiferromagnet in 82 of 96, made strong magnets' net moments 14% too large on average, and gave moments to 13 of 22 that have no magnetic order. Its competing phases and elements may have used any of our builds. Put on one zero, their energies agreed within 0.13 meV per atom in nine of ten, but about one magnetic run in fifty ended in another state."}, "notes": ["The moments are spins alone, and a site's is that within a sphere whose radius is about 0.4 of its atom's shortest bond.", "The values with spin–orbit coupling rest on a further run, with no atom moved and the spins started along c. All the others leave it out.", "r²SCAN puts the magnetic metals Cr, Fe and Co too low in energy beside many of their compounds, so one that has been made can seem unstable, most of all where that element is among its competing phases.", "Plain r²SCAN's moments in the antiferromagnetic metals that we tested were about right where the measured ones are large, but 1 to 2 μB too high where those are about 2 μB or less. Plain r²SCAN also gives moments, small or large, to many metals that have no magnetic order."], "caution": "Some of these results are doubtful; see the notes after them.", "values": {"magnetic_order": "antiferromagnetic", "kind_of_order_is_decided_in_this_method": true, "net_moment_μB_per_formula_unit": 0.0, "site_moments_μB": {"Co": [1.13, -1.13]}, "with_spin_orbit": {"sizes_of_spin_moments_μB": {"Co": 1.13}}, "without_it_on_the_same_k_points": {"sizes_of_spin_moments_μB": {"Co": 1.13}}, "list_of_orders": [{"order": "the ground state's order (spins opposed in none of the other Co–Co pairs at 2.49 Å, 1/5 of the bridged Co–Co pairs at 2.49 Å and all of the Co–Co pairs at 4.04 Å)", "energy_meV_per_magnetic_atom": -15.5}, {"order": "parallel spins", "energy_meV_per_magnetic_atom": 0}, {"order": "spins opposed in half of the other Co–Co pairs at 2.49 Å, 3/10 of the bridged Co–Co pairs at 2.49 Å and half of the Co–Co pairs at 4.04 Å (0.4 to 1.1 μB on Co)", "energy_meV_per_magnetic_atom": 33}, {"order": "spins opposed in all of the other Co–Co pairs at 2.49 Å, 3/5 of the bridged Co–Co pairs at 2.49 Å and 2/5 of the Co–Co pairs at 4.04 Å (0.9 μB on Co)", "energy_meV_per_magnetic_atom": 44}]}, "structure": {"cell": {"a": 6.857, "c": 3.522}, "sites": [["Hf", "2a", 0, 0, 0], ["Co", "8i", 0.1636, 0.5793, 0], ["P", "4f", 0.2784, 0.2784, 0]], "relaxed_in": "r²SCAN", "starting_structure": "a calculated one, made by putting other elements into a structure from the Materials Project or the Crystallography Open Database and relaxing it with the learned potential PET-OMat"}, "ground_state": {"method": "r²SCAN", "program": "dft", "energy_above_hull_meV_per_atom": 66}, "notes_on_the_results": {"notes": ["By their coarse meshes of k-points, the list's energies can be several meV off.", "Spins are opposed in 1/6 of the Co–Co pairs at 2.49 Å and in none at 3.52 Å.", "This is the lowest state found from 38 collinear starts. The list's distances and energies, per Co, are from rougher runs with fewer k-points, on the structure relaxed from parallel spins. With the two compared states relaxed and with the full k-points, this state lies 14.8 meV per Co below parallel spins. The list leaves out further states, from +37 up."]}}